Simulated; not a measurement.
{"material": "amorphous SiO₂/largely crystalline HfO₂ with an oxide layer of 75% Nb and 25% Ba", "family": "dipole layers between amorphous silica and largely crystalline hafnia", "design": {"dopant": "Nb", "codopant": "Ba", "share": 25}, "added_cations_1e14_per_cm2": {"Ba": 1.81, "Nb": 5.44}, "method": "Learned potentials made this structure. NEP89 quenched the two films, and PET-MAD relaxed them, and then, with every mass set to 25 u, melted the middle of the stack at 5000 K, held it at 3200 K for 4.5 ps, cooled it to 1400 K in 9 ps and then to 100 K, and relaxed it. r²SCAN at 500 eV (PAW, Γ point, dipole correction) then relaxed it for up to 12 steps, towards 0.12 eV/Å. Atoms tagged 0 stayed where the potentials put them, and those tagged 2 moved as one body. The undoped stacks' and crystalline oxides' values were calculated beforehand in the DFT code, with the same PAW files. A threshold shift is the vacuum step of a blank, which is the same stack with a layer of HfO₂, less this stack's.", "check_against_measurements": "This method missed its check: for six elements, differences between mean shifts were 0.32 V off, where 0.25 was allowed and predicting no change gives 0.44. That supports a large change's direction, and not its size. The other quantities are unchecked. No measured shift was compared for Ba. No measured shift was compared for Nb.", "limits": "There is no silicon channel, gate metal or fixed charge, and the layer was put at the interface by hand. The potentials have no explicit long-range electrostatics. PET-MAD's energies favour large dipoles more than r²SCAN's do, so it probably exaggerates differences between layers. The slab's free faces can set its gap. The melt's height is fixed by an assumed volume for each oxide, which the added thickness mostly repeats.", "note": "This is one small glass. Its step scatters from glass to glass by 0.6 to 1.2 V, depending on the layer, so only the mean of many is a prediction. A state's shares are as the DFT code divides it among the atoms, and another division would give other shares.", "zero_of_the_shifts": "The blank only adds HfO₂ to HfO₂, which should shift nothing, yet its vacuum step lies 0.26 ± 0.05 V from that of the stack with no layer, for an unknown cause. So the zero of these shifts is unsure by about that much, and those from the blank were mostly more negative than the measured ones.", "threshold_shift_of_all_cells_V": {"mean": -0.672, "standard_error": 0.066, "cells": 127, "mean_from_the_stack_with_no_layer": -0.406}, "r2SCAN": {"vacuum_step_hafnia_less_silica_eV": -0.557, "slab_gap_eV": 2.867, "highest_filled_state_shares": {"Si": 0.0, "O": 0.95, "Hf": 0.05, "Ba": 0.0, "Nb": 0.0}, "lowest_empty_state_shares": {"Si": 0.01, "O": 0.32, "Hf": 0.0, "Ba": 0.0, "Nb": 0.67}, "threshold_shift_V": -1.059, "largest_force_left_eV_per_angstrom": 1.63, "dopants": {"Ba": {"effective_coordination_number": 4.6, "oxygen_bond_angstrom": 2.715, "share_of_its_oxygens_on_Si": 0.11, "share_of_its_oxygens_on_Hf": 0.56}, "Nb": {"effective_coordination_number": 4.14, "oxygen_bond_angstrom": 1.887, "share_of_its_oxygens_on_Si": 0.36, "share_of_its_oxygens_on_Hf": 0.23}}, "Si_O_Si_bridges": 43, "oxygens_on_one_Si": 10, "O_O_bonds": 0}, "structure_from_the_learned_potentials": {"cell_angstrom": [10.5, 10.5, 30.0], "elements": "Si O Si O O O O O O Si O O O O Si Si O Si O Si O O O O Si O Si Si O O Si O O Si Si Si O O O Si O Si O O O Si Si Si Si O O O O O O O O O O O Si Si O O Si O O Si O O O O Hf O O O O O O O O O O O Hf Hf Hf O Hf O O O O O Hf Hf O O Hf O Hf O O O Hf O O O O Hf Hf O O Hf O O O O Hf Hf O O Hf Hf O O Hf O O Hf O O O Hf Hf O O O Hf O Hf O Hf O Ba O O O O Nb O O O Ba Nb O Nb Nb O O O Nb O O O O O O Nb", "tags": "1110101011001010111000011000011000001001101011011110011011100010000111001111212221121112122211122121222212112221222121112112111221111221122122221111111111111111111111111", "positions_angstrom": [[5.464, 7.965, 11.911], [0.018, 1.121, 10.729], [3.154, 9.694, 11.695], [9.895, 1.526, 6.335], [6.264, 3.493, 12.608], [2.95, 8.216, 5.613], [4.122, 8.66, 12.544], [3.954, 6.67, 9.038], [8.728, 2.32, 12.346], [9.782, 1.076, 12.228], [7.539, 0.433, 5.567], [5.524, 9.154, 5.538], [1.822, 9.507, 12.602], [8.316, 4.594, 7.979], [7.953, 9.212, 11.549], [4.426, 3.384, 8.861], [3.573, 3.347, 12.644], [7.22, 4.496, 9.143], [2.071, 2.518, 10.554], [0.412, 2.685, 6.878], [1.203, 8.597, 7.524], [1.874, 0.763, 8.503], [1.94, 2.366, 6.462], [7.202, 5.911, 9.951], [8.337, 6.112, 11.084], [10.326, 4.081, 6.313], [7.068, 9.426, 6.008], [8.041, 10.284, 8.608], [0.317, 2.795, 8.507], [5.468, 8.244, 10.303], [3.162, 1.564, 17.2], [9.375, 7.399, 7.559], [2.1, 6.208, 7.107], [9.219, 7.242, 5.941], [4.06, 9.236, 6.268], [2.875, 1.327, 7.313], [0.095, 0.99, 13.641], [3.12, 4.274, 8.533], [8.546, 5.795, 5.616], [7.725, 3.505, 11.899], [6.603, 9.02, 12.466], [1.636, 7.568, 6.335], [8.436, 7.67, 11.484], [5.764, 4.244, 8.508], [7.602, 3.384, 10.273], [3.444, 2.337, 11.377], [8.265, 1.59, 6.444], [4.197, 8.251, 9.285], [0.506, 6.697, 10.567], [4.609, 2.872, 10.383], [7.664, 9.957, 10.133], [0.289, 7.352, 5.408], [3.415, 0.221, 6.269], [9.753, 5.724, 10.427], [3.078, 9.089, 10.182], [9.588, 9.929, 8.272], [8.213, 5.028, 12.283], [3.41, 5.924, 13.675], [8.974, 10.162, 12.302], [7.849, 1.303, 8.022], [10.303, 8.498, 8.322], [2.657, 5.803, 8.582], [1.636, 5.927, 9.774], [7.112, 9.356, 7.64], [8.732, 4.411, 6.435], [4.313, 8.902, 7.819], [8.168, 8.371, 5.407], [1.019, 1.758, 9.57], [3.636, 0.747, 11.758], [0.137, 8.112, 9.859], [4.19, 2.051, 7.958], [7.878, 3.098, 5.942], [4.323, 10.061, 19.12], [6.07, 0.888, 18.956], [0.638, 6.114, 20.942], [9.397, 8.886, 18.805], [0.702, 4.354, 24.592], [7.642, 3.351, 20.627], [4.204, 4.355, 24.592], [0.703, 9.604, 24.593], [9.455, 1.945, 22.583], [4.154, 0.818, 20.795], [9.429, 6.209, 18.911], [7.703, 9.602, 24.592], [7.715, 10.108, 19.354], [4.102, 4.968, 19.218], [5.972, 7.487, 20.46], [4.205, 9.603, 24.592], [2.44, 7.614, 20.461], [5.954, 9.92, 22.773], [5.952, 1.947, 22.583], [9.455, 9.92, 22.772], [7.714, 8.638, 20.75], [4.011, 0.184, 17.03], [0.681, 4.854, 19.308], [2.453, 8.453, 24.163], [4.2, 7.163, 24.53], [2.395, 3.78, 19.02], [9.454, 3.203, 24.165], [5.954, 6.102, 19.073], [4.204, 5.788, 23.062], [7.706, 4.354, 24.593], [7.706, 7.162, 24.533], [4.205, 1.913, 24.54], [9.433, 7.486, 20.475], [2.453, 4.672, 22.774], [6.03, 8.915, 18.832], [2.381, 6.277, 19.011], [9.454, 4.667, 22.77], [5.954, 3.203, 24.166], [9.454, 8.452, 24.164], [7.703, 0.826, 20.968], [0.704, 7.161, 24.537], [4.205, 0.541, 23.067], [2.448, 7.199, 22.579], [4.159, 6.102, 20.926], [0.704, 1.912, 24.538], [4.252, 8.611, 20.622], [7.716, 4.852, 19.157], [0.634, 10.114, 19.103], [2.456, 1.95, 22.585], [0.641, 8.65, 20.596], [9.44, 2.275, 20.451], [2.454, 3.205, 24.167], [0.798, 0.821, 20.796], [2.455, 9.115, 18.937], [2.449, 2.313, 20.467], [5.955, 4.671, 22.775], [5.955, 7.196, 22.581], [5.93, 2.25, 20.431], [7.755, 6.082, 20.914], [0.692, 3.36, 20.79], [9.48, 3.694, 18.981], [7.705, 0.538, 23.065], [0.703, 5.79, 23.063], [5.274, 4.756, 14.922], [9.383, 0.887, 18.981], [7.704, 1.912, 24.535], [0.705, 0.54, 23.066], [8.456, 10.15, 15.596], [7.706, 5.787, 23.063], [9.457, 7.196, 22.581], [5.954, 8.453, 24.163], [2.455, 9.924, 22.775], [10.11, 7.386, 16.719], [4.178, 5.477, 17.111], [0.667, 4.911, 17.148], [0.788, 4.253, 14.443], [2.425, 1.212, 18.671], [3.92, 6.453, 15.548], [5.584, 6.386, 12.269], [4.237, 3.39, 20.645], [5.939, 3.632, 18.754], [5.893, 10.307, 15.224], [1.458, 7.907, 13.606], [2.22, 7.459, 15.348], [10.03, 0.477, 15.501], [5.917, 3.702, 16.689], [0.995, 6.862, 12.103], [0.494, 10.116, 16.843], [6.558, 2.283, 15.876], [4.831, 4.738, 13.116], [4.176, 2.811, 17.153], [9.709, 2.249, 16.055], [10.421, 8.381, 14.275], [2.004, 2.014, 16.124], [7.426, 4.763, 17.065], [5.106, 7.733, 15.462], [0.714, 3.472, 15.979]]}, "structure_after_r2SCAN": {"cell_angstrom": [10.5, 10.5, 30.0], "elements": "Si O Si O O O O O O Si O O O O Si Si O Si O Si O O O O Si O Si Si O O Si O O Si Si Si O O O Si O Si O O O Si Si Si Si O O O O O O O O O O O Si Si O O Si O O Si O O O O Hf O O O O O O O O O O O Hf Hf Hf O Hf O O O O O Hf Hf O O Hf O Hf O O O Hf O O O O Hf Hf O O Hf O O O O Hf Hf O O Hf Hf O O Hf O O Hf O O O Hf Hf O O O Hf O Hf O Hf O Ba O O O O Nb O O O Ba Nb O Nb Nb O O O Nb O O O O O O Nb", "tags": "1110101011001010111000011000011000001001101011011110011011100010000111001111212221121112122211122121222212112221222121112112111221111221122122221111111111111111111111111", "positions_angstrom": [[5.47, 8.126, 11.858], [-0.062, 1.171, 10.646], [3.035, 9.69, 11.722], [9.895, 1.526, 6.335], [6.159, 3.544, 12.615], [2.95, 8.216, 5.613], [4.146, 8.786, 12.516], [3.954, 6.67, 9.038], [8.558, 2.296, 12.322], [9.732, 1.157, 12.13], [7.539, 0.433, 5.567], [5.524, 9.154, 5.538], [1.706, 9.437, 12.57], [8.316, 4.594, 7.979], [8.006, 9.25, 11.552], [4.426, 3.384, 8.861], [3.512, 3.434, 12.634], [7.214, 4.526, 9.139], [2.021, 2.543, 10.559], [0.412, 2.685, 6.878], [1.203, 8.597, 7.524], [1.874, 0.763, 8.503], [1.94, 2.366, 6.462], [7.199, 5.946, 9.93], [8.314, 6.134, 11.094], [10.326, 4.081, 6.313], [7.068, 9.426, 6.008], [8.041, 10.284, 8.608], [0.317, 2.795, 8.507], [5.466, 8.35, 10.247], [2.888, 2.558, 16.77], [9.375, 7.399, 7.559], [2.1, 6.208, 7.107], [9.219, 7.242, 5.941], [4.06, 9.236, 6.268], [2.875, 1.327, 7.313], [0.136, 1.334, 13.479], [3.12, 4.274, 8.533], [8.546, 5.795, 5.616], [7.61, 3.545, 11.905], [6.631, 9.137, 12.423], [1.636, 7.568, 6.335], [8.422, 7.689, 11.498], [5.764, 4.244, 8.508], [7.542, 3.422, 10.279], [3.382, 2.368, 11.404], [8.265, 1.59, 6.444], [4.161, 8.271, 9.289], [0.485, 6.685, 10.537], [4.556, 2.867, 10.388], [7.699, 9.994, 10.138], [0.289, 7.352, 5.408], [3.415, 0.221, 6.269], [9.719, 5.719, 10.445], [3.033, 9.085, 10.185], [9.588, 9.929, 8.272], [8.155, 5.047, 12.288], [3.399, 6.126, 13.508], [9.068, 10.177, 12.288], [7.849, 1.303, 8.022], [10.303, 8.498, 8.322], [2.657, 5.803, 8.582], [1.555, 5.894, 9.685], [7.112, 9.356, 7.64], [8.732, 4.411, 6.435], [4.313, 8.902, 7.819], [8.168, 8.371, 5.407], [1.014, 1.768, 9.554], [3.515, 0.775, 11.795], [0.098, 8.106, 9.845], [4.19, 2.051, 7.958], [7.878, 3.098, 5.942], [3.898, 11.168, 18.81], [5.626, 1.964, 18.668], [0.258, 7.241, 20.582], [8.93, 9.944, 18.442], [0.313, 5.516, 24.264], [7.264, 4.447, 20.366], [3.814, 5.516, 24.264], [0.314, 10.765, 24.264], [9.066, 3.107, 22.254], [3.77, 1.94, 20.522], [9.0, 7.268, 18.597], [7.314, 10.764, 24.263], [7.294, 11.205, 19.032], [3.733, 6.068, 18.916], [5.577, 8.592, 20.124], [3.815, 10.764, 24.264], [2.039, 8.718, 20.123], [5.565, 11.082, 22.444], [5.562, 3.109, 22.254], [9.065, 11.081, 22.443], [7.298, 9.756, 20.427], [3.626, 1.116, 16.606], [0.314, 5.943, 18.976], [2.063, 9.614, 23.835], [3.811, 8.324, 24.202], [2.037, 4.844, 18.602], [9.065, 4.365, 23.836], [5.599, 7.163, 18.755], [3.815, 6.949, 22.734], [7.316, 5.515, 24.264], [7.317, 8.323, 24.204], [3.816, 3.075, 24.211], [9.022, 8.581, 20.134], [2.064, 5.834, 22.446], [5.652, 9.989, 18.427], [2.05, 7.344, 18.689], [9.065, 5.829, 22.442], [5.565, 4.364, 23.837], [9.065, 9.614, 23.835], [7.306, 1.947, 20.632], [0.314, 8.323, 24.208], [3.816, 1.702, 22.738], [2.058, 8.36, 22.25], [3.795, 7.251, 20.598], [0.315, 3.074, 24.21], [3.875, 9.733, 20.274], [7.343, 5.91, 18.932], [0.159, 11.132, 18.782], [2.066, 3.112, 22.256], [0.204, 9.745, 20.286], [9.084, 3.358, 20.129], [2.064, 4.366, 23.839], [0.422, 1.956, 20.393], [2.03, 10.239, 18.671], [2.097, 3.418, 20.116], [5.566, 5.832, 22.446], [5.565, 8.358, 22.252], [5.543, 3.321, 20.154], [7.361, 7.209, 20.601], [0.352, 4.484, 20.442], [9.099, 4.76, 18.697], [7.316, 1.699, 22.737], [0.314, 6.951, 22.734], [5.419, 5.3, 14.708], [8.961, 1.967, 18.65], [7.314, 3.073, 24.206], [0.316, 1.702, 22.737], [8.275, 11.068, 15.266], [7.317, 6.949, 22.735], [9.068, 8.357, 22.252], [5.564, 9.614, 23.834], [2.066, 11.086, 22.447], [8.442, 8.136, 16.24], [4.016, 6.33, 16.813], [0.15, 5.88, 16.843], [0.894, 5.788, 14.244], [2.377, 2.322, 18.336], [4.149, 7.113, 15.189], [5.597, 6.527, 12.156], [3.858, 4.525, 20.324], [5.577, 4.629, 18.472], [5.592, 11.12, 15.053], [1.215, 7.82, 13.64], [2.526, 8.08, 15.056], [9.787, 1.527, 15.266], [5.856, 4.377, 16.515], [1.036, 6.899, 11.992], [0.219, 11.363, 16.67], [6.69, 2.916, 16.027], [4.748, 4.948, 12.993], [4.002, 3.692, 16.5], [9.438, 3.462, 15.279], [10.176, 8.274, 14.309], [1.64, 3.103, 15.843], [7.169, 5.766, 16.818], [5.468, 8.335, 15.174], [0.447, 4.622, 15.585]]}, "run_times": ["melt and quench of 2 cells with the learned potential PET-MAD, 64 runs (169 atoms): 2,236 to 5,344 s each on 4 vCPUs (AMD EPYC, Intel Xeon).", "r²SCAN relaxation, 127 runs (169 atoms): 127 to 1,087 s each on 16 vCPUs (AMD EPYC, Intel Xeon).", "HSE06 single point, 4 runs (169 atoms): 777 to 958 s each on 16 vCPUs (Intel Xeon)."]}